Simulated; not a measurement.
{"formula": "LaPt3Si", "space_group": "I4mm", "property": "electric field gradients and quadrupole couplings", "method": {"name": "r²SCAN", "program": "dft", "known_error": "These runs use's own PAW data, which differ from the ground state's."}, "notes": ["The gradients are for atoms at rest. Vzz is the tensor's principal value of largest size. A coupling is the size of eQVzz/h, for the isotope's tabulated quadrupole moment Q (Stone, IAEA, INDC(NDS)-0833, 2021). A site's number counts its element's sites in the structure's order.", "Spin–orbit coupling is left out, which can move the gradients at and beside Pt. In our tests it moved some heavy elements' by next to nothing, and Bi's in Bi₂Se₃ by over half."], "caution": "Some of these results are doubtful; see the notes after them.", "structure": {"cell": {"a": 4.119, "c": 10.981}, "sites": [["La", "2a", 0, 0, 0], ["Pt", "2a", 0, 0, 0.4215], ["Pt", "4b", 0, 0.5, 0.2456], ["Si", "2a", 0, 0, 0.633]], "relaxed_in": "r²SCAN", "starting_structure": "a calculated one from the Alexandria database"}, "values": {"sites": {"La": {"Vzz_1e21_V_per_m2": 3.03, "asymmetry": 0.0, "isotope": "139La", "quadrupole_coupling_size_MHz": 15.1, "highest_NQR_line_MHz": 3.23}, "Pt1": {"Vzz_1e21_V_per_m2": -25.4, "asymmetry": 0.0, "Vzz_axis": "along c (towards a neighbouring Si)"}, "Pt2": {"Vzz_1e21_V_per_m2": 4.35, "asymmetry": 0.29, "Vzz_axis": "along c"}, "Si": {"Vzz_1e21_V_per_m2": -2.64, "asymmetry": 0.0}}}, "ground_state": {"method": "r²SCAN", "program": "dft", "energy_above_hull_meV_per_atom": 15, "magnetic_order": "none"}, "notes_on_the_results": {"notes": ["By Löwdin's projections in the DFT code, Pt1's d orbitals hold 8.98 electrons, and dxy + dx²−y² − (dxz + dyz)/2 − dz² is +0.11, with z along the axis of Vzz; Pt2's d orbitals hold 9.00 electrons, and dxy + dx²−y² − (dxz + dyz)/2 − dz² is −0.06, with z along the axis of Vzz. These counts move charge from anions to cations, so they compare only between sites with like neighbours, and to about 0.03 electron. A positive imbalance makes Vzz more positive, but uneven p orbitals, which aren't counted, often outweigh it.", "The gradient at Pt1 and Pt2 is what is left of large parts that cancel.", "At La and Si, a coarser mesh of k-points may change the gradient by up to a quarter, or by 0.04 × 10²¹ V/m² where it is small.", "We haven't compared a gradient at Pt1 and Pt2 with measurement, so the known error doesn't cover it.", "The remaining notes are on the crystal's structure and ground state.", "The crystal lies 15 meV per atom above another structure of this formula, one from the Materials Project in space group P4mm."]}, "run_times": {"this_property": ["r²SCAN single point with electric field gradients (5 atoms, 4,000 k-points): 80 s on 4 vCPUs (Intel Xeon).", "r²SCAN single point with electric field gradients on a coarser k-mesh as a check (5 atoms, 2,048 k-points): 38 s on 4 vCPUs (Intel Xeon).", "r²SCAN single point (5 atoms, 864 k-points): 19 s on 4 vCPUs (AMD EPYC).", "Together these used 9.1 vCPU-minutes."]}}